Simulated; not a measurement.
{"formula": "Nb2NiGa3", "space_group": "P6_3/mmc", "property": "orbital make-up of the electronic states", "method": {"name": "r²SCAN, with Löwdin's projections of the states", "program": "our DFT code", "known_error": "In our tests on 61 crystals, our DFT code and VASP agreed within 0.05 eV on a centre and 1 point on a share nine times in ten, but another choice of orbitals often changes a share by 10 to 60% of itself, and typically moves a centre by 0.1 eV, or by 0.3 for an early metal's d and 0.7 for a metal's p."}, "notes": ["Our DFT code projects the states on free atoms' orbitals, made orthogonal by Löwdin's method, and our own script averages over energy, so counts and shares are approximate.", "A shell's centre is the mean energy of the middle 80% of its filled states, over all its element's atoms, and its marks are the means around their 10% and 90% points. Its count includes its share of the bonds, so a formally empty shell has one too.", "Energies are from the Fermi level, and states are counted down to −12 eV, or −17 for Nb 4d, Ga 4s and Ga 4p. A shell may have gaps between its marks, so its centre is a mean and needn't be a level. Weight in a distant band can pull a mark far out, and the centre too.", "Densities of states are of both spins, and are converged to about 5%, except beside narrow peaks and in dips. Those at the Fermi level are averaged over about 0.1 eV, so beside a steep edge they take in its tail.", "The rest of the states lies in shells that aren't named, such as most elements' outer s, or in no orbital, as between the atoms. Most metals' empty p shells aren't projected on, so their neighbours' counts and shares take in part of that weight."], "structure": {"cell": {"a": 5.078, "c": 7.806}, "sites": [["Nb", "4f", "1/3", "2/3", 0.0694], ["Ni", "2a", 0, 0, 0], ["Ga", "6h", 0.8313, 0.6626, 0.25]], "relaxed_in": "r²SCAN", "starting_structure": "a calculated one from the Alexandria database"}, "values": {"filled_shells": {"Nb 4d": {"electrons_per_atom": 4.3, "centre_eV": -2.01, "lower_mark_eV": -5.4, "upper_mark_eV": -0.5}, "Ni 3d": {"electrons_per_atom": 8.8, "centre_eV": -2.1, "lower_mark_eV": -3.4, "upper_mark_eV": -0.8}, "Ga 4s": {"electrons_per_atom": 0.9, "centre_eV": -7.66, "lower_mark_eV": -10.7, "upper_mark_eV": -3.3}, "Ga 4p": {"electrons_per_atom": 2.3, "centre_eV": -4.09, "lower_mark_eV": -8.9, "upper_mark_eV": -1.2}}, "states_at_the_fermi_level_per_eV_per_atom": 0.3, "mean_states_per_eV_per_atom_in_ranges_from_the_fermi_level": {"−1.5 to 0 eV": 0.79, "−0.3 to 0 eV": 0.36, "0 to 0.3 eV": 0.31, "0 to 1.5 eV": 0.34}, "shares_at_the_fermi_level_percent": {"Nb 4d": 58, "Ni 3d": 23, "Ga 4p": 14, "Ga 4s": 1, "the rest": 4}, "states_at_the_fermi_level_per_eV_per_atom_of_its_element": {"Nb 4d": 0.52, "Ni 3d": 0.41, "Ga 4s": 0.007, "Ga 4p": 0.085}}, "ground_state": {"method": "r²SCAN", "program": "our DFT code", "energy_above_hull_meV_per_atom": 0, "magnetic_order": "none"}, "notes_on_the_results": {"notes": ["Within 1.5 eV of the Fermi level the density of states, per eV and atom and averaged over about 0.1 eV, is highest (1.12) at −1.10 eV. Within 1.5 eV of the Fermi level it is lowest (0.22) at +0.60 eV."]}, "run_times": {"this_property": ["Our DFT code, r²SCAN single point with density of states (12 atoms, 320 k-points, 2,025-point k-mesh for the density of states): 15 s on 16 vCPUs (AMD EPYC)."]}}